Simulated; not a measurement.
{"formula": "Ga2Te5", "space_group": "Cmc2_1", "property": "point defect", "of": {"defect": "interstitial H"}, "method": {"name": "HSE06 supercell at one k-point, with the atoms held where r²SCAN+rVV10 left them after a search in PBEsol, and corrected for its size", "program": "VASP 6.6.1, with our DFT code for the band gap and the permittivities, and pydefect 0.10.1 for the correction", "known_error": "Hydrogen's levels were 0.09 eV from measured ones on average in eight semiconductors."}, "notes": ["Charges from +1 to −1 were calculated, in a supercell of 56 atoms whose images lie 10.2 Å apart. There, at one mean-value k-point, away from Γ, VASP relaxed twelve defect structures with PBEsol, and then, with r²SCAN+rVV10, the best at each charge that the defect held. A relaxation stops, often at its first step in the second functional, once it is predicted to gain under 4 meV more in the first or 8 meV in the second, and that gain is counted. One that runs out of steps may have up to 50 meV left. The size correction (after Kumagai and Oba) uses a static permittivity of 13 to 92 by axis.", "Only its likeliest places were calculated, so a lower one may have been missed. Only the nearest neighbours are listed, so longer bonds may be left out.", "The remaining notes are on the crystal's structure and ground state.", "Without spin–orbit coupling, a narrow gap in r²SCAN+rVV10 of a compound of Sb, Te, Hg or Tl can be too wide as well as too narrow."], "caution": "The crystal's structure or ground state is in some doubt; see the notes after the results.", "structure": {"cell": {"a": 4.163, "b": 16.073, "c": 13.551}, "sites": [["Ga", "4a", 0, 0.0042, 0], ["Ga", "4a", 0, 0.3868, 0.343], ["Te", "4a", 0, 0.014, 0.802], ["Te", "4a", 0, 0.1442, 0.5707], ["Te", "4a", 0, 0.239, 0.2692], ["Te", "4a", 0, 0.3083, 0.9193], ["Te", "4a", 0, 0.3969, 0.5416]], "relaxed_in": "r²SCAN+rVV10", "starting_structure": "a guess, made by putting other elements into another crystal's structure, and relaxing or resizing it with learned potentials"}, "values": {"host_band_gap_eV": 1.24, "stable_charges": [1, -1], "transition_levels": [{"charges": "+1/-1", "above_valence_band_eV": 0.67, "below_conduction_band_eV": 0.57}]}, "ground_state": {"method": "r²SCAN+rVV10", "program": "our DFT code", "energy_above_hull_meV_per_atom": 8, "magnetic_order": "none"}, "notes_on_the_results": {"notes": ["VASP then ran HSE06 on two of the defect's structures and on the perfect cell, with the atoms held. Those are the states that were stable in r²SCAN or might become so, and the hybrid hasn't tested any other charge. The valence-band top is the perfect cell's highest level, moved by r²SCAN's step from its k-point to the true top, and the gap of 1.2 eV is HSE06's by our DFT code. These values leave out spin–orbit coupling, which narrows the ground state's gap by 0.06 eV.", "As the Fermi level rises through the gap, the defect's charge goes from +1 to −1. (+1/−1) lies 0.67 eV above the valence-band top and 0.57 eV below the conduction-band bottom. It takes more than one electron at once (negative U), and there the charge 0 lies 0.56 eV higher by a hydrogen-like estimate.", "Counting from the valence-band top, the study from r²SCAN+rVV10's energies, in the same gap, has (+1/−1) at 0.55 eV.", "At a charge of +1, it has 1 Te at 1.70 Å. At a charge of −1, it has 1 Ga at 1.58 Å, and one Ga atom has moved 1.2 Å towards it.", "The remaining notes are on the crystal's structure and ground state.", "The crystal lies 8 meV per atom above another structure of this formula, one from the Materials Project in space group I4/m."]}, "run_times": {"this_property": ["Our DFT code, r²SCAN single point, 2 runs (14 atoms): 18 s (24 k-points) and 36 s (96 k-points) on 4 vCPUs (AMD EPYC).", "Our DFT code, r²SCAN single point with band energies, 2 runs (14 atoms, 24 k-points): 16 s (bands at 34 k-points) and 19 s (bands at 52 k-points) on 16 vCPUs (AMD EPYC).", "Our DFT code, HSE06 single point with band energies (14 atoms, 40 k-points, bands at 5 k-points): 3.9 min on 32 vCPUs (AMD EPYC).", "Our DFT code, r²SCAN single point with band energies (14 atoms, 81 k-points, bands at 4 k-points): 33 s on 4 vCPUs (AMD EPYC).", "Our DFT code, r²SCAN DFPT Γ-point phonons, permittivity and Born charges with their ground state (14 atoms, 81 k-points, 144-point k-mesh for the density and further k-points of its own for the field's response): 4.2 min on 16 vCPUs (AMD EPYC).", "pydefect, finite-size charge corrections, 14 runs: 2 to 4 s each on 4 vCPUs, summing to 37 s.", "Its runs, timed or not, include those on the perfect crystal, and the semilocal search for the defect's structures."]}}